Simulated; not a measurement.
{"formula": "YZn2Sn2", "space_group": "Cmcm", "property": "plasma frequency and Fermi velocity", "method": {"name": "r²SCAN", "program": "The DFT code and BoltzTraP2 26.3.1", "known_error": "In our tests on 28 metals, its plasma frequencies missed the measured ones by 13% in the median and were mostly too high, most of all in the magnets Fe and FeSn, at 1.7 and 2.6 times the measured."}, "notes": ["BoltzTraP2 interpolated the bands from 2985 irreducible k-points. The sums over the Fermi surface are at 300 K, without spin–orbit coupling. The plasma frequency is Drude's, unscreened. All electrons are taken to have one mean free path λ, which isn't calculated. Correlations that make electrons heavier are left out.", "The remaining notes are on the crystal's structure and ground state.", "r²SCAN puts grey tin, the reference for Sn, about 0.1 eV per atom too far below white tin, the metal (against the real difference in Mehl et al., arXiv:2010.07168). So a metal's formation energy can be about 0.1 eV too high for each Sn atom, as our fit to measured intermetallics also finds, with a wide scatter. That changes its energy above the hull only where elemental Sn is a competing phase."], "structure": {"cell": {"a": 4.332, "b": 22.576, "c": 4.347}, "sites": [["Y", "4c", 0, 0.1403, 0.25], ["Zn", "4c", 0, 0.5359, 0.25], ["Zn", "4c", 0, 0.9691, 0.25], ["Sn", "4c", 0, 0.3852, 0.25], ["Sn", "4c", 0, 0.75, 0.25]], "relaxed_in": "r²SCAN", "starting_structure": "a calculated one from the Alexandria database"}, "values": {"plasma_frequency_eV": 4.77, "rms_fermi_velocity_1e5_m_per_s": 8.55, "resistivity_times_mean_free_path_1e-16_ohm_m2": 19.9, "lowest_plasma_frequency_eV": 3.2, "highest_plasma_frequency_eV": 5.52, "resistivity_times_mean_free_path_along_best_axis_1e-16_ohm_m2": 14.9, "resistivity_times_mean_free_path_along_worst_axis_1e-16_ohm_m2": 38.1}, "ground_state": {"method": "r²SCAN", "program": "dft", "energy_above_hull_meV_per_atom": 54, "magnetic_order": "none"}, "notes_on_the_results": {"notes": ["The plasma frequency is 5.52 eV along a, 5.24 along c and 3.20 along b, with a root mean square of 4.77. On their own k-mesh, these sums have 0.25 states per eV and atom at the Fermi level.", "The resistivity times λ is 14.9 × 10⁻¹⁶ Ω m² along a, 17.4 along c and 38.1 along b, with a harmonic mean of 19.9."]}, "run_times": {"this_property": ["r²SCAN single point with band energies, 10 runs (10 atoms, 243 k-points): from 8 s (bands at 85 k-points) to 35 s (bands at 1,492 k-points) on 16 vCPUs (AMD EPYC), summing to 3.3 min.", "BoltzTraP2, band interpolation and Boltzmann transport, 5 runs (10 atoms): from 6 s (4 bands, 85 irreducible k-points) to 65 s (5 bands, 2,985 irreducible k-points) on 4 vCPUs (Intel Xeon), summing to 1.7 min.", "Together these used 60 vCPU-minutes."]}}